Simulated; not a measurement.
{"formula": "Mg2Rh", "space_group": "Pnma", "property": "optical response and colour of a metal", "method": {"name": "r²SCAN", "program": "dft", "known_error": "In our tests on 21 metals, its reflectance near 633 nm missed the measured one by 4 percentage points in the median, but by 19 to 28 in copper, TiN and AuAl₂, and in an earlier test by 38 in VN."}, "notes": ["The spectrum is that of independent particles, without local fields or spin–orbit coupling. The free electrons' damping isn't calculated, but taken as 0.1 eV. The transitions between bands are smeared by 0.1 eV, and their lifetimes, which would smooth peaks and dips, are left out.", "A reflectance is a flat surface's at normal incidence, and the colour is that of its mirror reflection in daylight. They and ε are means over polarisations. The film is free-standing and has that mean ε, and the sunlight is AM1.5G. The sphere is far smaller than the wavelength, and a value for a range is a mean over photon energy. The dip is the lowest clear local minimum from 390 to 750 nm, and its place is only rough.", "The lowest plasmon is taken as the first energy at which ε₁ rises through zero with an ε₂ under 2, or under 5 if that zero is sharp. The strongest peak of energy loss can lie far higher. Over 8 eV ε₁ often grazes zero, so the plasmon can be many eV wide, and another zero could have counted. Its energy hasn't been tested against measurement."], "caution": "The crystal's structure or ground state is in some doubt; see the notes after the results.", "structure": {"cell": {"a": 5.542, "b": 4.315, "c": 8.255}, "sites": [["Mg", "4c", 0.0686, 0.25, 0.2108], ["Mg", "4c", 0.1672, 0.25, 0.5602], ["Rh", "4c", 0.1706, 0.25, 0.8856]], "relaxed_in": "r²SCAN", "starting_structure": "a calculated one from the Open Quantum Materials Database"}, "values": {"unscreened_plasma_energy_of_free_electrons_eV": 4.6, "least_unscreened_plasma_energy_over_polarisations_eV": 4.2, "polarisation_of_plasmon_and_onset": "along b", "lowest_plasmon_eV": 14.15, "interband_onset_eV": null, "reflectance_percent": {"450 nm": 47, "550 nm": 53, "633 nm": 61, "650 nm": 62}, "permittivity_at_633_nm": {"ε1": -7.5, "ε2": 13}, "dip_in_reflectance": {"wavelength_nm": 390, "reflectance_percent": 44}, "interband_ε2": {"0.5 eV": 49, "0.75 eV": 23, "1 eV": 29, "1.25 eV": 35, "1.5 eV": 24, "2 eV": 12, "3 eV": 9.8, "5 eV": 4.1}, "plasmonic_quality_−ε1/ε2_at_633_nm": 0.57, "colour_CIELAB": {"L*": 78, "a*": 4, "b*": 7, "C*": 7}, "sunlight_absorbed_by_an_opaque_piece_percent": 38, "daylight_through_a_10_nm_film_percent": 35, "width_of_hyperbolic_range_eV": 0.0, "absorption_of_a_small_sphere_in_water_um2_per_um3": {"400 to 700 nm": 22, "700 to 1350 nm": 5.0}, "mean_interband_ε2_from_800_to_2500_nm": 30}, "ground_state": {"method": "r²SCAN", "program": "dft", "energy_above_hull_meV_per_atom": 27, "magnetic_order": "none"}, "notes_on_the_results": {"notes": ["The free electrons' plasma energy is 4.60 eV (4.2 along a, 5.0 along b and 4.6 along c). The plasmon is given for light polarised along b, where the crystal conducts best. That polarisation's ε₁ first rises through zero at 7.90 eV, but with an ε₂ of 2.6 that is too damped to count as a plasmon. With such a loss a zero counts only if its width is under a fifth of its energy, and this one's width is more than that energy. The lowest zero that is sharp, or has little loss, is the plasmon at 14.15 eV.", "Up to 8 eV, the mean ε₂ of the transitions between bands has a local peak of 36 at 1.2 eV. For light polarised along b, the ε₂ of the transitions between bands is already over 1 at 0.3 eV, the lowest energy that is looked at, so no onset is given. A clear window, in which it stays under 1 just above the plasmon, is looked for only where the plasmon lies under 5 eV.", "At 633 nm, depending on the polarisation, it reflects 58% along a, 60% along b and 64% along c, a contrast of 6 points.", "The absorption of a small sphere of it in water has no strong, clear peak between 0.5 and 5 eV, but rises to 127 μm² per μm³ by 5 eV. The sphere's plasmon needs ε₁ near −3.5 and a small ε₂.", "From 3.14 eV to 3.29 eV, ε₁ is negative for one polarisation and positive for another, and that is the widest of several such stretches. But to count as hyperbolic it has to be larger in size than ε₂ in both, and no such range is 0.05 eV wide. Within that stretch it comes nearest at 3.20 eV, where ε is 0.44 + 10i along a, −0.63 + 12i along b and −1.3 + 9.4i along c.", "The remaining notes are on the crystal's structure and ground state.", "The crystal lies 27 meV per atom above another structure of this formula, one from the Materials Project in space group I4/mmm."]}, "run_times": {"this_property": ["r²SCAN single point with independent-particle optics (12 atoms, 320 k-points, 160-point k-mesh for the optics, 156 bands, k·p interpolation between the k-points): 65 s on 4 vCPUs (AMD EPYC)."]}}